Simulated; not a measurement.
{"formula": "Ca2SiO4", "space_group": "P2_1/c", "property": "electronic permittivity and Born charges", "method": {"name": "HSE06 perturbation theory, with the ions held, on the structure from r²SCAN", "program": "dft", "known_error": "In our tests of HSE06 on 19 crystals without moments, the electronic permittivity was typically 2% from the measured one, and at worst 35% too low."}, "notes": ["The indices and the reflectance, at normal incidence, hold well below the gap and above the vibrations, and the polarisability is by Clausius and Mossotti's relation. A single permittivity is a mean over directions, and the single index and the reflectance follow from the mean electronic permittivity. The principal indices are listed lowest first, and the birefringence is their spread.", "Tensors have x along a and y in the plane of a and b, and a Born tensor is that of the atom at its site's listed position, with a row for each direction of the field. An element's sites are numbered in the structure's order.", "The structure's stability wasn't tested in HSE06.", "The remaining notes are on the crystal's structure and ground state.", "A real form can lie above another if it is made at high pressure or temperature. DFT can also misrank two forms, as r²SCAN puts rutile above anatase, and hcp Co above bcc.", "The gap in r²SCAN is typically 20 to 30% too narrow, by our tests."], "values": {"electronic_permittivity": 2.66, "refractive_index": 1.63, "principal_refractive_indices": [1.623, 1.636, 1.637], "birefringence": 0.014, "reflectance_below_the_gap": 0.058, "electronic_polarisability_Å3_per_formula_unit": 8.46, "electronic_permittivity_tensor": [[2.64, 0, 0.02], [0, 2.68, 0], [0.02, 0, 2.67]], "born_charges_e": [{"site": "Ca1", "mean": 2.29, "tensor": [[2.21, 0.05, -0.15], [0.06, 2.14, -0.1], [-0.13, -0.03, 2.5]]}, {"site": "Ca2", "mean": 2.36, "tensor": [[2.29, -0.07, 0.04], [-0.08, 2.33, 0.06], [0, 0.02, 2.47]]}, {"site": "Ca3", "mean": 2.33, "tensor": [[2.38, -0.04, 0.22], [-0.03, 2.32, -0.04], [0.21, -0.02, 2.29]]}, {"site": "Ca4", "mean": 2.31, "tensor": [[2.24, -0.04, 0.05], [-0.01, 2.53, -0.04], [0.07, -0.06, 2.16]]}, {"site": "Si1", "mean": 2.87, "tensor": [[2.92, -0.14, -0.04], [-0.05, 3.09, 0.06], [0.03, 0.03, 2.59]]}, {"site": "Si2", "mean": 2.77, "tensor": [[2.6, -0.12, 0.04], [-0.13, 2.81, -0.02], [0, -0.07, 2.91]]}, {"site": "O1", "mean": -1.87, "tensor": [[-1.73, -0.09, -0.21], [-0.04, -1.71, 0.43], [-0.25, 0.4, -2.17]]}, {"site": "O2", "mean": -1.88, "tensor": [[-1.56, 0.17, -0.07], [0.18, -2.53, -0.19], [-0.09, -0.21, -1.54]]}, {"site": "O3", "mean": -1.9, "tensor": [[-1.86, 0.12, 0.4], [0.11, -1.88, -0.08], [0.4, -0.11, -1.96]]}, {"site": "O4", "mean": -1.86, "tensor": [[-2.16, 0.29, -0.47], [0.22, -1.93, 0.04], [-0.46, 0.06, -1.49]]}, {"site": "O5", "mean": -1.86, "tensor": [[-2.08, -0.07, -0.15], [-0.02, -1.68, -0.22], [-0.09, -0.22, -1.81]]}, {"site": "O6", "mean": -1.87, "tensor": [[-2.12, 0.44, 0.09], [0.45, -1.68, -0.09], [0.12, -0.09, -1.79]]}, {"site": "O7", "mean": -1.87, "tensor": [[-1.67, 0.02, 0.03], [-0.01, -1.59, -0.25], [0.03, -0.18, -2.34]]}, {"site": "O8", "mean": -1.83, "tensor": [[-1.47, 0.08, 0.21], [0.09, -2.22, 0.35], [0.17, 0.39, -1.82]]}]}, "measured": ["Measured on Ca2SiO4 (larnite): refractive index 1.715 (at 589 nm, single tabulated value).", "Measured on Ca2SiO4 (β (larnite), P21/c): refractive index 1.715 (at 589 nm).", "Measured on Ca2SiO4 (larnite, P21/c): size of the birefringence 0.023 (at 589 nm).", "Measured on Ca2SiO4 (β, P21/c): size of the birefringence 0.016."], "structure": {"cell": {"a": 8.336, "b": 9.636, "c": 9.965, "beta": 97.06}, "sites": [["Ca", "4e", 0.1234, 0.0491, 0.2904], ["Ca", "4e", 0.1716, 0.0788, 0.9284], ["Ca", "4e", 0.3206, 0.0745, 0.5965], ["Ca", "4e", 0.3996, 0.7171, 0.5624], ["Si", "4e", 0.0199, 0.7042, 0.9299], ["Si", "4e", 0.4519, 0.0691, 0.1934], ["O", "4e", 0.0659, 0.1217, 0.7042], ["O", "4e", 0.0393, 0.6304, 0.4019], ["O", "4e", 0.1136, 0.1926, 0.4627], ["O", "4e", 0.1912, 0.6275, -0.0174], ["O", "4e", 0.2868, -0.0139, 0.1337], ["O", "4e", 0.4006, 0.0355, 0.8308], ["O", "4e", 0.4508, 0.0905, 0.3572], ["O", "4e", 0.4611, 0.217, 0.1172]], "relaxed_in": "r²SCAN", "starting_structure": "a measured one from the Crystallography Open Database"}, "ground_state": {"method": "r²SCAN", "program": "dft", "energy_above_hull_meV_per_atom": 16, "magnetic_order": "none"}, "notes_on_the_results": {"notes": ["The remaining notes are on the crystal's structure and ground state.", "The crystal lies 16 meV per atom above another structure of this formula, a measured one (COD 9014595) in space group Pnma."]}, "run_times": {"this_property": ["HSE06 single point (56 atoms, 4 k-points): 37 s on 16 vCPUs (Intel Xeon).", "HSE06 DFPT permittivity and Born charges with their ground state (56 atoms, 4 k-points, further k-points of its own for the field's response): 4.2 min on 32 vCPUs (Intel Xeon).", "Together these used 2.4 vCPU-hours."]}}